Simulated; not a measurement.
{"material": "Hf0.5Zr0.5O2 with B on 6.25% of the cation sites and compensating vacancies on 1.56% of the O sites, stress-free", "wanted": "its permittivity, stiffness and piezoelectric constants", "series": ["Hf0.5Zr0.5O2 with 2 X on cation sites and 1 anion vacancy, in a cell of 32 formula units, stress-free: the element X changes", "Fluorite oxides with 2 B on cation sites and 1 anion vacancy, in a cell of 32 formula units, stress-free: the host changes", "Hf0.5Zr0.5O2 with 2n B on cation sites and n anion vacancies, in a cell of 32 formula units, stress-free: the number n changes"], "method": "Plane-wave PAW DFT in our DFT code, at 0 K, in a neutral periodic cell of 32 formula units, Hf15Zr15B2O63, with a smooth cutoff centred at 570 eV (510 in HSE06). Structures were searched with the learned potential PET-MAD, and relaxed on the forces of r²SCAN+rVV10. The cations are in one fixed quasi-random arrangement. Vacancies and guest anions are on the lowest sites that a search of each stress-free phase found. The search for the tetragonal phase leans against forms in which Hf and Zr lose their eighth bond, so such a form can lie lower. The cell's edges are relaxed and its angles held, but for the monoclinic one. Values in r²SCAN, PBEsol, LDA and HSE06 are each relaxed again in that functional, on its own lattice. Gaps are between the last filled and the first empty level on four k-points that include Γ, after a search for lower electronic states. Optical permittivities and Born charges are by perturbation theory, on k-points that our DFT code refines. The ions' harmonic response, the stiffness and the Berry phases are by finite differences on the k-point (¼, ¼, ¼), and in HSE06 on those four points.", "definitions": "Permittivities are relative and at fixed strain, stiffnesses are at fixed field, and piezoelectric constants are the proper ones. All are those of one domain, with no part from moving walls, hopping defects or a change of phase. Axes 1, 2 and 3 are x, y and z, which lie along or near each cell's a, b and c. In the polar phase a is the long axis, and c points along the polarisation as counted from the fluorite structure. The tetragonal phase has a cell like the fluorite's, and its fourfold axis is that of its largest shift, which is usually a. d33f is along c, with the plane across it clamped. A mean is a third of the trace. The effective polar frequency is that at which one vibration with all the Born charges' strength would give the ions' part of the permittivity. The shifts are means along axis 3, for a field or a strain along it, and linearity is tested only there. Coordinations are Hoppe's effective ones.", "known_errors": ["Mean errors of r²SCAN+rVV10 against measurements at room temperature, with marks that were set beforehand: monoclinic and polar fluorites' static permittivity, 17% on 4 values (mark 25%); bulk yttria-stabilised zirconia's static permittivity, 21% on 4 values (mark 20%) and 44% on 1 change with doping, which misses; doped tetragonal and cubic films' static permittivity, 41% on 6 values (mark 25%), which misses; yttria-stabilised zirconia's optical permittivity, 9% on 1 value (mark 10%).", "For HfO2 and its alloys alone, the sizes were off by these amounts: static permittivity −31 to +145% (8 values).", "For ZrO2 and its alloys alone, the sizes were off by these amounts: static permittivity −11 to +27% (6 values); optical permittivity +9% (1 value).", "Laboratories differ by up to about half on these permittivities. Stiffnesses, piezoelectric constants, strained films and uncompensated vacancies weren't checked against measurements.", "Against denser k-meshes, in one or two doped cells, the semilocal permittivities, stiffnesses and e33 moved by 0.2% at most, and the shears' e by under 2%, but the one k-point splits tetragonal HfO2's two equal principal values by up to 6%.", "In 16 polar cells VASP, along our DFT code's patterns of shifts, differed on average by 2.9% in the ions' part of ε33, 3.7% in e33 and 0.6% in C33.", "In 3 doped hafnias, the standard deviation between two or three quasi-random arrangements was 0 to 2% in the monoclinic phase's mean static permittivity, 1 to 5% in the polar one's, 18 to 39% in the tetragonal one's and 7 to 43% in e33.", "In 5 doped zirconias, the standard deviation between two or three quasi-random arrangements was 0 to 1% in the monoclinic phase's mean static permittivity, 1 to 10% in the polar one's, 2 to 7% in the tetragonal one's and 3 to 32% in e33."], "doubts": ["Some of these results are doubtful; see the notes after them."], "phases": {"polar orthorhombic (Pca2₁)": {"mean_static_permittivity": {"r²SCAN+rVV10": 22.5, "r²SCAN": 23.4, "PBEsol": 24.0, "LDA": 22.7, "HSE06": 22.7}, "static_permittivity_11_22_33": {"r²SCAN+rVV10": [18.9, 23.4, 25.3], "r²SCAN": [19.3, 24.4, 26.4], "PBEsol": [20.1, 25.2, 26.7], "LDA": [19.0, 23.7, 25.3], "HSE06": [18.7, 23.6, 25.9]}, "mean_optical_permittivity": {"r²SCAN+rVV10": 4.73, "r²SCAN": 4.7, "PBEsol": 5.14, "LDA": 5.14, "HSE06": 4.39}, "e33_C_per_m2": {"r²SCAN+rVV10": -1.21, "r²SCAN": -1.16, "PBEsol": -1.19, "LDA": -1.29, "HSE06": -1.21}, "e31_C_per_m2": {"r²SCAN+rVV10": -0.97, "r²SCAN": -1.3, "PBEsol": -0.89, "LDA": -0.53, "HSE06": -1.41}, "e32_C_per_m2": {"r²SCAN+rVV10": -1.15, "r²SCAN": -1.21, "PBEsol": -1.12, "LDA": -1.04, "HSE06": -1.23}, "e15_C_per_m2": {"r²SCAN+rVV10": -0.05, "r²SCAN": -0.11, "PBEsol": -0.04, "LDA": 0.05, "HSE06": -0.13}, "e24_C_per_m2": {"r²SCAN+rVV10": 0.6, "r²SCAN": 0.56, "PBEsol": 0.65, "LDA": 0.71, "HSE06": 0.47}, "d33_pm_per_V": {"r²SCAN+rVV10": -2.2, "r²SCAN": -1.7, "PBEsol": -2.3, "LDA": -2.9, "HSE06": -1.8}, "d31_pm_per_V": {"r²SCAN+rVV10": -1.4, "r²SCAN": -2.9, "PBEsol": -1.2, "LDA": 0.3, "HSE06": -3.5}, "d32_pm_per_V": {"r²SCAN+rVV10": -2.0, "r²SCAN": -1.9, "PBEsol": -2.0, "LDA": -2.0, "HSE06": -1.8}, "d15_pm_per_V": {"r²SCAN+rVV10": -0.9, "r²SCAN": -2.4, "PBEsol": -0.8, "LDA": 0.7, "HSE06": -5.5}, "d24_pm_per_V": {"r²SCAN+rVV10": 7.8, "r²SCAN": 7.5, "PBEsol": 9.2, "LDA": 9.6, "HSE06": 6.0}, "d33f_pm_per_V": {"r²SCAN+rVV10": -3.23, "r²SCAN": -3.13, "PBEsol": -3.31, "LDA": -3.43, "HSE06": -3.21}, "C11_C22_C33_GPa": {"r²SCAN+rVV10": [341, 365, 377], "r²SCAN": [318, 360, 374], "PBEsol": [327, 348, 361], "LDA": [361, 368, 380], "HSE06": [309, 365, 380]}, "C23_C13_C12_GPa": {"r²SCAN+rVV10": [123, 112, 127], "r²SCAN": [119, 101, 116], "PBEsol": [119, 111, 123], "LDA": [129, 129, 139], "HSE06": [118, 95, 110]}, "C44_C55_C66_GPa": {"r²SCAN+rVV10": [76, 60, 100], "r²SCAN": [75, 48, 94], "PBEsol": [70, 53, 93], "LDA": [74, 65, 102], "HSE06": [76, 28, 90]}, "Hill_bulk_and_shear_moduli_GPa": {"r²SCAN+rVV10": [200, 92], "r²SCAN": [191, 86], "PBEsol": [193, 85], "LDA": [211, 93], "HSE06": [187, 74]}, "gap_eV": {"r²SCAN+rVV10": 4.24, "r²SCAN": 4.25, "PBEsol": 3.73, "LDA": 3.71, "HSE06": 5.42}, "lattice_constants_A": {"r²SCAN+rVV10": [5.241, 5.057, 5.054], "r²SCAN": [5.259, 5.069, 5.068], "PBEsol": [5.233, 5.053, 5.049], "LDA": [5.185, 5.013, 5.009], "HSE06": [5.251, 5.066, 5.063]}, "what_explains_them_in_r²SCAN+rVV10": {"volume_per_cation_site_A3": 33.49, "density_g_per_cm3": 7.865, "by_element": {"B": {"coordination": 3.0, "bond_A": 1.382, "bader_charge_e": 2.42, "mean_born_charge_e": 2.5, "shift_against_O_pm_per_MV_per_cm": -0.11, "shift_against_O_pm_per_percent_of_strain": 0.37}, "Hf": {"coordination": 6.6, "bond_A": 2.126, "bader_charge_e": 2.73, "mean_born_charge_e": 5.21, "shift_against_O_pm_per_MV_per_cm": 0.92, "shift_against_O_pm_per_percent_of_strain": -1.03}, "Zr": {"coordination": 6.5, "bond_A": 2.136, "bader_charge_e": 2.68, "mean_born_charge_e": 5.24, "shift_against_O_pm_per_MV_per_cm": 0.88, "shift_against_O_pm_per_percent_of_strain": -0.91}, "O": {"coordination": 3.1, "bond_A": 2.058, "bader_charge_e": -1.37, "mean_born_charge_e": -2.57}}, "largest_shear_stress_that_the_held_shape_leaves_GPa": 0.9, "anions'_mean_polar_shift_A": 0.251, "vacancies'_and_guest_anions'_sites": [{"what": "anion vacancy", "bonded_sites": ["B", "Hf", "Zr", "Zr"], "nearest_dopant_A": 2.1}], "effective_polar_frequency_per_cm": 308, "ions'_part_of_the_permittivity_33": {"linear": 20.6, "between fields of ±1 MV/cm": 20.6}, "with_the_ions_clamped": {"e33_C_per_m2": 0.57, "C33_GPa": 453}, "ions'_part_of_e33_C_per_m2": {"linear": -1.78, "between strains of ±0.5%": -1.78}}}, "tetragonal (P4₂/nmc)": {"mean_static_permittivity": {"r²SCAN+rVV10": 27.5, "r²SCAN": 28.3, "PBEsol": 29.7, "LDA": 33.6, "HSE06": 27.5}, "static_permittivity's_principal_values": {"r²SCAN+rVV10": [23.6, 27.7, 31.3], "r²SCAN": [24.1, 28.4, 32.4], "PBEsol": [25.1, 29.2, 34.8], "LDA": [27.5, 29.6, 43.7], "HSE06": [23.3, 27.2, 31.9]}, "mean_optical_permittivity": {"r²SCAN+rVV10": 4.77, "r²SCAN": 4.74, "PBEsol": 5.18, "LDA": 5.19, "HSE06": 4.44}, "Hill_bulk_and_shear_moduli_GPa": {"r²SCAN+rVV10": [213, 78]}, "gap_eV": {"r²SCAN+rVV10": 4.38, "r²SCAN": 4.36, "PBEsol": 3.88, "LDA": 4.04, "HSE06": 5.59}, "lattice_constants_A": {"r²SCAN+rVV10": [5.158, 5.076, 5.077], "r²SCAN": [5.172, 5.09, 5.09], "PBEsol": [5.148, 5.072, 5.073], "LDA": [5.101, 5.026, 5.029], "HSE06": [5.16, 5.087, 5.083]}, "share_of_Hf_and_Zr_with_eight_bonds_of_those_that_vacancies_allow": {"r²SCAN+rVV10": 0.27, "r²SCAN": 0.27, "PBEsol": 0.27, "LDA": 0.46, "HSE06": 0.27}, "what_explains_them_in_r²SCAN+rVV10": {"volume_per_cation_site_A3": 33.24, "density_g_per_cm3": 7.924, "by_element": {"B": {"coordination": 3.0, "bond_A": 1.395, "bader_charge_e": 2.43, "mean_born_charge_e": 2.61, "shift_against_O_pm_per_MV_per_cm": 0.34}, "Hf": {"coordination": 6.6, "bond_A": 2.133, "bader_charge_e": 2.73, "mean_born_charge_e": 5.21, "shift_against_O_pm_per_MV_per_cm": 0.95}, "Zr": {"coordination": 6.5, "bond_A": 2.134, "bader_charge_e": 2.7, "mean_born_charge_e": 5.36, "shift_against_O_pm_per_MV_per_cm": 1.04}, "O": {"coordination": 3.1, "bond_A": 2.062, "bader_charge_e": -1.37, "mean_born_charge_e": -2.6}}, "largest_shear_stress_that_the_held_shape_leaves_GPa": 1.7, "anions'_mean_tetragonal_shift_along_a_b_c_A": [0.25, 0.0, 0.09], "vacancies'_and_guest_anions'_sites": [{"what": "anion vacancy", "bonded_sites": ["B", "Hf", "Zr", "Zr"], "nearest_dopant_A": 2.1}], "effective_polar_frequency_per_cm": 276, "ions'_part_of_the_permittivity_33": {"linear": 24.3, "between fields of ±1 MV/cm": 24.5}}}, "monoclinic (P2₁/c)": {"mean_static_permittivity": {"r²SCAN+rVV10": 17.5, "r²SCAN": 18.0, "PBEsol": 18.4, "LDA": 17.5, "HSE06": 17.4}, "static_permittivity's_principal_values": {"r²SCAN+rVV10": [15.1, 18.1, 19.3], "r²SCAN": [15.5, 18.6, 19.8], "PBEsol": [15.9, 19.1, 20.4], "LDA": [15.0, 18.1, 19.3], "HSE06": [15.2, 17.9, 19.0]}, "mean_optical_permittivity": {"r²SCAN+rVV10": 4.57, "r²SCAN": 4.54, "PBEsol": 4.95, "LDA": 4.96, "HSE06": 4.25}, "Hill_bulk_and_shear_moduli_GPa": {"r²SCAN+rVV10": [205, 90]}, "gap_eV": {"r²SCAN+rVV10": 4.27, "r²SCAN": 4.31, "PBEsol": 3.78, "LDA": 3.74, "HSE06": 5.48}, "lattice_constants_A": {"r²SCAN+rVV10": [5.313, 5.117, 5.163], "r²SCAN": [5.33, 5.132, 5.171], "PBEsol": [5.305, 5.112, 5.163], "LDA": [5.258, 5.069, 5.126], "HSE06": [5.323, 5.133, 5.162]}, "what_explains_them_in_r²SCAN+rVV10": {"angles_deg": [90.0, 90.0, 99.1], "volume_per_cation_site_A3": 34.64, "density_g_per_cm3": 7.602, "by_element": {"B": {"coordination": 3.0, "bond_A": 1.385, "bader_charge_e": 2.42, "mean_born_charge_e": 2.49, "shift_against_O_pm_per_MV_per_cm": 0.13}, "Hf": {"coordination": 6.6, "bond_A": 2.121, "bader_charge_e": 2.72, "mean_born_charge_e": 5.17, "shift_against_O_pm_per_MV_per_cm": 0.54}, "Zr": {"coordination": 6.6, "bond_A": 2.134, "bader_charge_e": 2.68, "mean_born_charge_e": 5.18, "shift_against_O_pm_per_MV_per_cm": 0.52}, "O": {"coordination": 3.1, "bond_A": 2.053, "bader_charge_e": -1.36, "mean_born_charge_e": -2.54}}, "largest_shear_stress_that_the_held_shape_leaves_GPa": 0.2, "vacancies'_and_guest_anions'_sites": [{"what": "anion vacancy", "bonded_sites": ["B", "Hf", "Zr"], "nearest_dopant_A": 2.0}], "effective_polar_frequency_per_cm": 356, "ions'_part_of_the_permittivity_33": {"linear": 13.5, "between fields of ±1 MV/cm": 13.5}}}}, "changes": {"from": "Hf0.5Zr0.5O2, stress-free", "the polar phase's mean static permittivity": {"r²SCAN+rVV10": -0.4, "r²SCAN": -0.2, "PBEsol": -0.2, "LDA": 0.0, "HSE06": 0.0, "methods_agree_on_the_sign": "too close to tell"}, "the polar phase's e33, in C/m²": {"r²SCAN+rVV10": 0.31, "r²SCAN": 0.21, "PBEsol": 0.25, "LDA": 0.32, "HSE06": 0.14, "methods_agree_on_the_sign": "yes"}, "the polar phase's d33 with its plane clamped, in pm/V": {"r²SCAN+rVV10": 0.65, "r²SCAN": 0.35, "PBEsol": 0.51, "LDA": 0.73, "HSE06": 0.11, "methods_agree_on_the_sign": "yes"}, "the tetragonal phase's mean static permittivity": {"r²SCAN+rVV10": -32.7, "r²SCAN": -49.0, "PBEsol": -33.7, "LDA": -12.6, "HSE06": -35.4, "methods_agree_on_the_sign": "yes"}, "the monoclinic phase's mean static permittivity": {"r²SCAN+rVV10": -1.0, "r²SCAN": -0.8, "PBEsol": -1.0, "LDA": -1.0, "HSE06": -0.7, "methods_agree_on_the_sign": "yes"}}, "r²SCAN+rVV10_structure_of_the_polar_phase": {"cell_A": [[10.483, 0.0, 0.0], [0.0, 10.113, 0.0], [0.0, 0.0, 10.108]], "fractional_positions": {"B": "0.9431 0.1061 0.9992; 0.8012 0.5978 0.7395", "Hf": "0.9838 0.9808 0.5002; 0.0151 0.7582 0.2514; 0.9870 0.4857 0.5050; 0.0159 0.2370 0.7237; 0.7336 0.7526 0.4994; 0.7357 0.2597 0.5106; 0.5181 0.7441 0.7477; 0.5153 0.7477 0.2491; 0.4787 0.4841 0.0024; 0.4886 0.4821 0.5060; 0.5164 0.2537 0.7462; 0.2656 0.9819 0.2493; 0.2334 0.7557 0.0055; 0.2355 0.7496 0.5004; 0.2263 0.2430 0.9923", "Zr": "0.0226 0.7628 0.7591; 0.9905 0.4951 0.9969; 0.0123 0.2517 0.2502; 0.7669 0.9797 0.7575; 0.7676 0.9828 0.2500; 0.7426 0.7554 0.0054; 0.7662 0.4882 0.2487; 0.7138 0.2523 0.0018; 0.4854 0.9798 0.9991; 0.4871 0.9828 0.5006; 0.5163 0.2534 0.2577; 0.2701 0.9794 0.7552; 0.2588 0.4855 0.7467; 0.2646 0.4849 0.2493; 0.2419 0.2466 0.4947", "O": "0.8673 0.8460 0.8708; 0.8870 0.8519 0.6264; 0.8645 0.8562 0.3824; 0.8703 0.8316 0.1393; 0.9123 0.5783 0.8136; 0.8166 0.5951 0.6021; 0.9269 0.5930 0.3394; 0.8196 0.5791 0.0686; 0.8897 0.3504 0.6220; 0.8662 0.3512 0.3696; 0.8823 0.3450 0.1006; 0.9255 0.1184 0.8633; 0.8385 0.0987 0.6007; 0.9328 0.0854 0.3264; 0.8303 0.0852 0.0689; 0.6176 0.8778 0.8739; 0.6404 0.8856 0.6253; 0.6164 0.8830 0.3737; 0.6330 0.8899 0.1235; 0.6964 0.6468 0.8022; 0.5665 0.6558 0.5646; 0.6838 0.6520 0.3229; 0.5703 0.6505 0.0690; 0.5992 0.3712 0.8868; 0.6255 0.3818 0.6241; 0.6203 0.3891 0.3788; 0.6288 0.3896 0.1306; 0.6802 0.1483 0.8281; 0.5775 0.1442 0.5764; 0.6857 0.1512 0.3298; 0.5735 0.1457 0.0831; 0.3731 0.8399 0.8772; 0.3875 0.8451 0.6269; 0.3660 0.8457 0.3745; 0.3881 0.8498 0.1259; 0.4333 0.5809 0.8202; 0.3207 0.5841 0.5761; 0.4347 0.5820 0.3212; 0.3180 0.5856 0.0761; 0.3472 0.3538 0.8754; 0.3820 0.3451 0.6248; 0.3693 0.3519 0.3755; 0.3834 0.3432 0.1234; 0.4339 0.0837 0.8236; 0.3213 0.0796 0.5690; 0.4320 0.0842 0.3236; 0.3126 0.0798 0.0661; 0.1324 0.8794 0.8735; 0.1341 0.8852 0.6260; 0.1170 0.8882 0.3802; 0.1450 0.8709 0.1390; 0.1620 0.6290 0.8473; 0.0744 0.6455 0.5859; 0.1804 0.6475 0.3318; 0.0691 0.6463 0.0868; 0.0805 0.3661 0.8690; 0.1368 0.3796 0.6210; 0.1134 0.3867 0.3743; 0.1334 0.3804 0.1187; 0.1824 0.1494 0.8104; 0.0784 0.1449 0.5587; 0.1833 0.1554 0.3079; 0.0521 0.1419 0.0623"}}, "notes_on_the_results": {"doubts": ["The polar phase's softest strain has a modulus of 59 GPa in r²SCAN+rVV10, 46 GPa in r²SCAN, 52 GPa in PBEsol, 65 GPa in LDA and 24 GPa in HSE06, so the constants d that involve it are uncertain.", "In every method the tetragonal cell has distorted with the cell's own period, and only 27 to 46% of the Hf and Zr that could have eight bonds keep them. That can halve its permittivity."]}, "run_times": ["one phase's search with PET-MAD, and its r²SCAN+rVV10 relaxations in our DFT code, 6 runs (95 atoms): 533 to 1,403 s each on 8 vCPUs (AMD EPYC, Intel Xeon).", "r²SCAN+rVV10 relaxations and responses to fields and strains, for 3 phases, in our DFT code (95 atoms): 3,801 s on 16 vCPUs (AMD EPYC).", "the phases relaxed again in r²SCAN, in our DFT code, with steps from PET-MAD (95 atoms): 185 s on 8 vCPUs (AMD EPYC).", "r²SCAN relaxations and responses to fields and strains, for 3 phases, in our DFT code (95 atoms): 2,241 s on 16 vCPUs (AMD EPYC).", "the phases relaxed again in PBEsol, in our DFT code, with steps from PET-MAD (95 atoms): 190 s on 8 vCPUs (AMD EPYC).", "PBEsol relaxations and responses to fields and strains, for 3 phases, in our DFT code (95 atoms): 1,303 s on 16 vCPUs (AMD EPYC).", "the phases relaxed again in LDA, in our DFT code, with steps from PET-MAD (95 atoms): 248 s on 8 vCPUs (AMD EPYC).", "LDA relaxations and responses to fields and strains, for 3 phases, in our DFT code (95 atoms): 1,265 s on 16 vCPUs (AMD EPYC).", "HSE06 relaxations and responses to fields and strains, for 3 phases, in our DFT code (95 atoms): 430 s on one H200."]}